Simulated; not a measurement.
{"formula": "Ca(BC4N4)2·3H2O", "space_group": "P-1", "property": "spin–orbit splittings at the band edges", "method": {"name": "r²SCAN with spin–orbit coupling", "program": "dft", "known_error": "In our tests on 11 semiconductors with no atom heavier than tellurium, r²SCAN's split-off energies were typically 5% under the measured ones (in Carrier and Wei, arXiv:cond-mat/0403409), while its gaps are usually too narrow, and its spin splittings have had only one test against measurement (Sakano et al., arXiv:1205.3005)."}, "notes": ["The bands, and so the gap, were made self-consistent with spin–orbit coupling, with no atom moved.", "The crystal has an inversion, which with time reversal keeps every level twofold, so no band's spins are split.", "Coordinates of k are in the reciprocal axes of the conventional cell.", "The remaining notes are on the crystal's structure and ground state.", "The gap in r²SCAN+rVV10 is typically 20 to 30% too narrow, by our tests."], "caution": "The crystal's structure or ground state is in some doubt; see the notes after the results.", "structure": {"cell": {"a": 9.094, "b": 9.715, "c": 10.219, "alpha": 70.4, "beta": 90.97, "gamma": 64.65}, "sites": [["Ca", "2i", 0.1236, 0.4207, 0.194], ["B", "2i", 0.2666, 0.8496, 0.844], ["B", "2i", 0.4471, 0.7783, 0.3598], ["C", "2i", 0.1735, 0.9529, 0.6846], ["C", "2i", 0.1799, 0.755, 0.9418], ["C", "2i", 0.2702, 0.9808, 0.9022], ["C", "2i", 0.3401, 0.9721, 0.2896], ["C", "2i", 0.3333, 0.699, 0.4298], ["C", "2i", 0.4066, 0.2634, 0.5238], ["C", "2i", 0.4486, 0.7262, 0.8423], ["C", "2i", 0.4777, 0.2997, 0.752], ["O", "2i", 0.049, 0.6886, 0.6906], ["O", "2i", 0, 0.6058, 0.3148], ["O", "2i", 0.1496, 0.3948, 0.9607], ["N", "2i", 0.1182, 0.0367, 0.5673], ["N", "2i", 0.1255, 0.6826, 0.0211], ["N", "2i", 0.2606, 0.0861, 0.9356], ["N", "2i", 0.2638, 0.1132, 0.2451], ["N", "2i", 0.2499, 0.6398, 0.4753], ["N", "2i", 0.3016, 0.294, 0.4379], ["N", "2i", 0.4205, 0.3642, 0.8281], ["N", "2i", 0.4187, 0.3537, 0.1674], ["H", "2i", 0.012, 0.2067, 0.3899], ["H", "2i", 0.0776, 0.2808, 0.7398], ["H", "2i", 0.0699, 0.6078, 0.3863], ["H", "2i", 0.1356, 0.6235, 0.6513], ["H", "2i", 0.1837, 0.281, 0.9705], ["H", "2i", 0.2404, 0.4138, 0.9231]], "relaxed_in": "r²SCAN+rVV10", "starting_structure": "a measured one from the Crystallography Open Database"}, "values": {"r²SCAN_gap_without_the_coupling_eV": 5.85, "r²SCAN_gap_with_the_coupling_eV": 5.85, "valence_top_at": "Γ", "conduction_bottom_at": "zone-boundary point k = (0.5, 0, 0)", "valence_spin_splitting_meV": 0, "valence_spin_splitting_coefficient_α_eV_Å": 0, "conduction_spin_splitting_meV": 0, "conduction_spin_splitting_coefficient_α_eV_Å": 0}, "ground_state": {"method": "r²SCAN+rVV10", "program": "dft", "energy_above_hull_meV_per_atom": 431, "magnetic_order": "none"}, "notes_on_the_results": {"notes": ["Without the coupling, neither edge is a threefold level that lies clear of the other bands, so no split-off energy is given.", "The remaining notes are on the crystal's structure and ground state.", "The crystal's relaxation moved far from the starting structure.", "Its volume ends 9% smaller than in the measured structure from which it began. The calculation leaves out thermal and zero-point expansion."]}, "run_times": {"this_property": ["r²SCAN single point, 2 runs (56 atoms): 11 s (18 k-points) and 32 s (60 k-points) on 16 vCPUs (AMD EPYC).", "r²SCAN single point with band energies, 3 runs (56 atoms, 18 k-points): from 23 s (bands at 30 k-points) to 36 s (bands at 69 k-points) on 16 vCPUs (AMD EPYC), summing to 84 s.", "r²SCAN+SOC single point with band energies (56 atoms, 18 k-points, with a search for the band edges over many further k-points): 46 s on 16 vCPUs (AMD EPYC).", "Together these used 46 vCPU-minutes."]}}